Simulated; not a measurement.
{"formula": "BaZnGaF7", "space_group": "P2_1/c", "property": "point defect", "of": {"defect": "Mn on Zn's site"}, "method": {"name": "r²SCAN supercell at one k-point, searched from several starting structures in PBEsol, corrected for its size, and set against HSE06's band edges", "program": "VASP 6.6.1, with our DFT code for the band edges and the permittivity, and pydefect 0.10.1 for the correction", "known_error": "Twenty-nine levels of Ti to Cu, nearly all in tetrahedral semiconductors, were 0.2 eV from measured ones on average, but both in gaps of over 3.5 eV were 0.8 too high; formation energies were 0.5 eV off for Schottky and Frenkel pairs, nearly all in halides, and a like calculation of neutral oxygen vacancies was 0.8 eV off."}, "notes": ["Charges from +3 to −1 were calculated, in a supercell of 80 atoms whose images lie 10.1 Å apart. There, at one mean-value k-point, away from Γ, VASP relaxed 27 defect structures with PBEsol, and then, with r²SCAN, the best at each charge that the defect held. A relaxation stops, often at its first step in the second functional, once it is predicted to gain under 4 meV more in the first or 8 meV in the second, and that gain is counted. One that runs out of steps may have up to 50 meV left. The size correction (after Kumagai and Oba) uses a static permittivity of 8.1 to 10.3 by axis.", "Only the nearest neighbours are listed, so longer bonds may be left out.", "The remaining notes are on the crystal's structure and ground state.", "The gap of a halide in r²SCAN is typically 25 to 35% too narrow, by our tests."], "caution": "Some of these results are doubtful; see the notes after them.", "values": {"stable_charges": null, "transition_levels": null, "formation_energy_with_fermi_level_at_valence_band_top_eV": null, "formation_energy_with_fermi_level_in_mid_gap_eV": null}, "structure": {"cell": {"a": 5.381, "b": 10.792, "c": 9.053, "beta": 94.91}, "sites": [["Ba", "4e", 0.2221, 0.1682, 0.0406], ["Zn", "4e", 0.1825, 0.5631, 0.1145], ["Ga", "4e", 0.31, 0.6204, 0.7388], ["F", "4e", 0.0152, 0.5209, 0.7254], ["F", "4e", 0.1106, 0.7329, 0.2096], ["F", "4e", 0.1509, 0.095, 0.5018], ["F", "4e", 0.2886, 0.5919, 0.5304], ["F", "4e", 0.3327, 0.6511, 0.9431], ["F", "4e", 0.4007, 0.2112, 0.7798], ["F", "4e", 0.4997, 0.5294, 0.2376]], "relaxed_in": "r²SCAN", "starting_structure": "a measured one from the Crystallography Open Database"}, "ground_state": {"method": "r²SCAN", "program": "our DFT code", "energy_above_hull_meV_per_atom": 0, "magnetic_order": "none"}, "notes_on_the_results": {"notes": ["The band edges are HSE06's, by our DFT code, 7.4 eV apart. Aligned by the mean electrostatic potential, HSE06's valence-band top lies 1.32 eV below r²SCAN's, and its conduction-band bottom 0.46 eV above r²SCAN's, whose gap is 5.62 eV with the supercell's settings. Unless it is said below, a deep level stays put while those edges move, so its depth changes by that edge's shift.", "The defect's levels aren't settled, since at a charge of +3 a run didn't finish or didn't settle.", "The study goes on without counting those runs of the defect, so none of the numbers below is settled. That leaves no calculated state at a charge of +3, though one there may be stable. It may lie far lower, so any formation energy below may be far too high, and any charge beyond those that were calculated is a guess. As the Fermi level rises through the gap, the defect's charge goes from +2 to +1, then 0. (+2/+1) lies 2.06 eV above the valence-band top and 5.34 eV below the conduction-band bottom. (+1/0) lies 3.49 eV above the valence-band top and 3.92 eV below the conduction-band bottom.", "At a charge of +2, with three unpaired electrons and 94% of the atoms' spin on one Mn, it has 6 F at 1.78 to 1.84 Å, where Zn had 6 F at 1.99 to 2.08 Å. At a charge of +1, with four unpaired electrons and 96% of the atoms' spin on one Mn, it has 6 F at 1.84 to 2.10 Å, where Zn had 6 F at 1.99 to 2.08 Å. At a charge of 0, with five unpaired electrons and 96% of the atoms' spin on one Mn, it has 6 F at 2.05 to 2.14 Å, where Zn had 6 F at 1.99 to 2.08 Å.", "Formation energy, not settled: −0.14 eV with the Fermi level in mid-gap (−5.69 eV at the valence-band top and −0.14 eV at the conduction-band bottom), under the conditions of growth that favour the defect most, with chemical potentials, counted from the elements at 0 K, of −3.31 eV for Mn and −2.41 eV for Zn, in equilibrium with solid BaMnGaF₇ from the Materials Project. Where the energy is below zero, the defect would form until it had moved the Fermi level.", "At a charge of +1 the defect can capture an electron from the conduction-band bottom, which frees 3.92 eV. Its luminescence isn't settled, since its levels aren't, so these numbers are only for information. The atoms then move, by 3.3 amu^½ Å in mass-weighted distance, and give 2.32 eV to phonons, so the emission peaks at 1.60 eV. Of that relaxation, 0.60 eV is the correction for the cell's size, mostly for the ions' polarisation beyond it. The motion and its forces are only those within the cell. By the forces that set off that motion, the phonons' mean energy is 61 meV, and so the Huang–Rhys factor is 38. That makes the band 0.89 eV wide at half its height in the cold, and 0.97 eV at 300 K. The two states' parabolas cross 0.28 eV up, which is the classical barrier to capture without light. Any error in HSE06's gap passes into these energies.", "At a charge of +3, +2, +1 and −1 at least one starting structure didn't settle, or rearranged the whole cell, and is left out. Where Mn has a partly filled d or f shell, its levels are less sure, since r²SCAN misplaces such a shell."]}, "run_times": {"this_property": ["Our DFT code, r²SCAN single point (40 atoms, 24 k-points): 7 s on 16 vCPUs (AMD EPYC 9R45).", "Our DFT code, HSE06 single point with band energies (40 atoms, 12 k-points, bands at 1 k-point): 6.2 min on 16 vCPUs (Intel Xeon).", "Our DFT code, r²SCAN single point with band energies (40 atoms, 40 k-points, bands at 4 k-points): 14 s on 16 vCPUs (AMD EPYC).", "Our DFT code, r²SCAN DFPT Γ-point phonons, permittivity and Born charges with their ground state (40 atoms, 24 k-points, further k-points of its own for the field's response): 2.0 min on 16 vCPUs (AMD EPYC).", "pydefect, finite-size charge corrections, 22 runs: 2 to 3 s each on 4 vCPUs, summing to 47 s.", "Its runs, timed or not, include those on the perfect crystal, and any on an element, but not those behind its hull of competing phases."]}}